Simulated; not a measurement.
{"formula": "HgC4N3H5Cl2", "space_group": "P2_1/m", "property": "surface energy and band edges", "of": {"face": "(0 1 1)", "terminations": ["Cl (out of HCl2), with Hg at 1.23 Å beneath it as cut", "H, with NH2 at 0.76 Å, HCl (out of HCl2) at 0.92 Å and C3N at 1.75 Å beneath it as cut"]}, "method": {"name": "r²SCAN+rVV10 on a slab, with HSE06 for the band edges that are marked so", "program": "dft", "known_error": "In our tests on ten faces, ionisation energies were on average 0.4 eV off in HSE06 and 0.8 in r²SCAN, and up to 1.1 and 1.7 too low (MgO), and seven faces' affinities 0.3 and 0.4 eV off on average, and up to 0.9 and 1.2; the surface energy is untested."}, "notes": ["Layers, chains or molecules can stay where the learned potential left them, with forces under the limit, so the outer atoms' moves are unsure.", "The cut isn't flat, but goes round some atoms.", "The cut breaks 1.7 Hg–N (2.54 Å) bonds per nm², besides 1.7 H–Cl (2.24 Å) contacts, for the two new faces together.", "The slab's two sides differ, so its energy and stress are their means, and any pair of numbers is in the order of the terminations.", "The slab is bare and stoichiometric. A learned potential (PET-OMat) chose its cut and starting positions, from which r²SCAN+rVV10 relaxed it, with its middle held. A reconstruction may have been missed.", "The values leave out spin–orbit coupling.", "The remaining notes are on the crystal's structure and ground state.", "The gap in r²SCAN+rVV10 is typically 20 to 30% too narrow, by our tests."], "values": {"mean_surface_energy_J_per_m2": 0.18, "ionisation_energy_eV": [6.69, 5.89], "electron_affinity_eV": [3.83, 3.04], "ionisation_energy_hse06_eV": [7.22, 6.43], "electron_affinity_hse06_eV": [3.48, 2.7], "mean_tensile_surface_stress_averaged_over_directions_N_per_m": 0.0, "outer_atoms_move_out_from_slab_middle_A": [{"Cl": 0.01}, {"H": -0.04}]}, "structure": {"cell": {"a": 3.756, "b": 13.801, "c": 7.025, "beta": 96.64}, "sites": [["Hg", "2a", 0, 0, 0], ["C", "2e", 0.0674, 0.25, 0.083], ["C", "2e", 0.8635, 0.25, 0.4391], ["C", "4f", 0.0861, 0.6646, 0.6581], ["N", "2e", 0.1791, 0.25, 0.9094], ["N", "4f", 0.012, 0.1636, 0.1656], ["H", "2e", 0.7842, 0.25, 0.582], ["H", "4f", 0.128, 0.5946, 0.5943], ["H", "4f", 0.2663, 0.1872, 0.8559], ["Cl", "4f", 0.4781, 0.555, 0.2532]], "relaxed_in": "r²SCAN+rVV10", "starting_structure": "a measured one from the Crystallography Open Database", "slab": {"atoms": 90, "thickness_A": 18.7, "surface_cell": {"a": 3.76, "b": 15.49, "gamma": 93.0}}}, "ground_state": {"method": "r²SCAN+rVV10", "program": "dft", "energy_above_hull_meV_per_atom": 184, "magnetic_order": "none"}, "notes_on_the_results": {"notes": ["Another cut of this face gives 0.24 J/m², as the mean of its two sides.", "Another cut of this face gives 0.2 J/m²."]}, "run_times": {"this_property": ["The learned potential PET-OMat, first guess at the structure, which DFT may not use (30 atoms): 10 s on 4 vCPUs (AMD EPYC).", "The learned potential PET-OMat, screening and relaxations of candidate slabs, 3 runs (at most 128 atoms): from 2.5 min (1 face) to 13 min (13 faces) on 16 vCPUs (AMD EPYC), summing to 22 min.", "r²SCAN+rVV10 relaxation in a fixed cell, 9 runs (cell with vacuum): from 56 s (90 atoms, 10 k-points, 8 steps) to 3.6 min (120 atoms, 6 k-points, 21 steps) on 16 vCPUs (Intel Xeon), summing to 18 min.", "r²SCAN+rVV10 single point, 19 runs: from 7 s (30 atoms, 48 k-points) to 94 s (180 atoms, 6 k-points, cell with vacuum) on 16 vCPUs (Intel Xeon), summing to 9.6 min.", "r²SCAN+rVV10 single point with band energies, 5 runs: from 11 s (30 atoms, 30 k-points, bands at 1 k-point) to 2.5 min (180 atoms, 6 k-points, bands at 17 k-points, cell with vacuum) on 16 vCPUs (Intel Xeon), summing to 6.9 min.", "r²SCAN+rVV10 single point with band energies (30 atoms, 24 k-points, bands at 1 k-point): 12 s on 4 vCPUs (Intel Xeon).", "HSE06 single point with band energies (30 atoms, 30 k-points, bands at 3 k-points): 35 s on 16 vCPUs (Intel Xeon).", "HSE06 single point, 4 runs (cell with vacuum): from 61 s (60 atoms, 4 k-points) to 1.8 min (120 atoms, 2 k-points) on 16 vCPUs (Intel Xeon), summing to 5.5 min.", "Together these used 17 vCPU-hours.", "These runs were for 5 cuts of its faces together."]}}